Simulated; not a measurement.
{"formula": "BeO", "space_group": "F-43m", "property": "Seebeck coefficient against doping and temperature", "of": {"carriers": "holes"}, "method": {"name": "Boltzmann equation at a constant relaxation time, on r²SCAN's bands with spin–orbit coupling", "program": "The DFT code and BoltzTraP2 26.3.1", "known_error": "In our only tests with gaps over 1 eV in r²SCAN, on three oxides and TiCoSb, whose gaps reach 2.2 eV, it fell short of all 14 measured coefficients, typically by a third."}, "notes": ["BoltzTraP2 interpolated the bands from 208 k-points that symmetry leaves distinct, and misses further points near the edges by about 1 meV.", "Each mass is that of one parabolic band with as many holes and the same conductivity or Seebeck coefficient.", "While one sign of carrier conducts, the coefficient depends on how the relaxation time changes with energy, and not on its length. The second set of values has scattering in proportion to the density of states, which in doped crystals missed measurements by more, nearly always falling short, and sometimes had the wrong sign.", "Doping only moves the Fermi level in the static crystal's bands, which is crude at 10²¹ per cm³. Phonon drag and polarons are left out, and whether the crystal can be so doped or so heated isn't calculated.", "The remaining notes are on the crystal's structure and ground state.", "The gap in r²SCAN is typically 20 to 30% too narrow, by our tests."], "caution": "Some of these results are doubtful; see the notes after them.", "structure": {"cell": {"a": 3.796}, "sites": [["Be", "4a", 0, 0, 0], ["O", "4c", 0.25, 0.25, 0.25]], "relaxed_in": "r²SCAN", "starting_structure": "a calculated one from the Alexandria database"}, "values": {"net_doping_per_cm3": [1e+18, 1e+19, 1e+20, 1e+21], "seebeck_coefficient_microvolt_per_K": {"300 K": [698, 500, 305, 129], "600 K": [788, 590, 392, 202], "900 K": [839, 640, 443, 249]}, "seebeck_coefficient_with_scattering_by_density_of_states_microvolt_per_K": {"300 K": [630, 432, 244, 96], "600 K": [737, 539, 343, 161], "900 K": [792, 593, 396, 206]}, "conductivity_over_relaxation_time_1e18_per_ohm_m_s": {"300 K": [0.017, 0.17, 1.7, 18], "600 K": [0.018, 0.18, 1.8, 18], "900 K": [0.017, 0.17, 1.7, 17]}, "fermi_level_below_the_valence_band_top_eV": {"300 K": [-0.14, -0.08, -0.01, 0.07], "600 K": [-0.34, -0.22, -0.09, 0.05], "900 K": [-0.55, -0.38, -0.2, 0.0]}, "conductivity_mass_in_electron_masses": {"300 K": [1.6, 1.6, 1.6, 1.6], "600 K": [1.6, 1.6, 1.6, 1.6], "900 K": [1.6, 1.6, 1.6, 1.6]}, "seebeck_mass_in_electron_masses": {"300 K": [4.9, 4.9, 4.9, 5.0], "600 K": [4.9, 4.9, 4.9, 4.9], "900 K": [4.8, 4.8, 4.8, 4.8]}, "highest_power_factor_over_relaxation_time_1e10_W_per_m_K2_s": {"300 K": 30, "600 K": 72, "900 K": 110}, "doping_at_that_power_factor_per_cm3": {"300 K": 1e+21, "600 K": 1e+21, "900 K": 1e+21}, "seebeck_coefficient_at_that_power_factor_microvolt_per_K": {"300 K": 132, "600 K": 202, "900 K": 249}, "gap_of_these_bands_eV": 7.77}, "ground_state": {"method": "r²SCAN", "program": "dft", "energy_above_hull_meV_per_atom": 7, "magnetic_order": "none"}, "notes_on_the_results": {"notes": ["The bands have a gap of 7.77 eV, against a gap of 7.79 eV without spin–orbit coupling.", "Within 0.3 eV of their top, the valence bands have maxima at Γ (one valley, shared by 2 bands) and at Γ (one valley, 0.04 eV lower).", "The highest power factor is sought among the dopings of 10¹⁷ to 10²¹ per cm³ that give the coefficient the carriers' own sign, and leave the Fermi level within 0.5 eV of the gap. At 600 and 900 K it is still rising at one of those limits.", "The remaining notes are on the crystal's structure and ground state.", "The crystal lies 7 meV per atom above another structure of this formula, a measured one (COD 9008861) in space group P6_3mc."]}, "run_times": {"this_property": ["r²SCAN+SOC single point with band energies, 3 runs (2 atoms, 9×9×9 k-mesh): from 4 s (bands at 39 k-points) to 5 s (bands at 101 k-points) on 4 vCPUs (AMD EPYC), summing to 14 s.", "BoltzTraP2, band interpolation and Boltzmann transport (2 atoms, 8 bands, 208 irreducible k-points): 30 s on 4 vCPUs (AMD EPYC).", "BoltzTraP2, band interpolation and search for valleys (2 atoms, 8 bands, 208 irreducible k-points): 19 s on 4 vCPUs (AMD EPYC).", "Together these used 4.2 vCPU-minutes."]}}